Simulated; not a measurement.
{"formula": "Rb2Hg7", "space_group": "P-3m1", "property": "electron–phonon coupling and superconductivity", "method": {"name": "Harmonic phonons and their coupling to the electrons by linear response in r²SCAN, without spin–orbit coupling, and then the isotropic Eliashberg equations, with an assumed μ* of 0.13, the conventional value (arXiv:cond-mat/9604124), which we take at the phonons' root mean square energy", "program": "dft", "known_error": "In our tests on 39 superconductors it gave 0.3 to 5.5 times the measured transition temperature, and typically 1.3 times, on 20 its λ was typically 1.5 times the value inferred from experiment, and a few metals that hardly superconduct, or don't, got transitions of up to 12 K."}, "notes": ["The mesh of phonons stands for a supercell 14 Å wide. The electrons' smearing of 0.4 eV, with which the phonons were calculated, can hide a weak charge-density wave. For the sums over the Fermi surface, the phonons and their coupling were interpolated onto a much denser mesh.", "Spin–orbit coupling is left out, which may matter with Hg.", "Our own script gets the gap at 0 K, which is Δ and not 2Δ, from the isotropic transition by Mitrović's fit, the coherence length from that gap, and the penetration depth from λ and the plasma energy, as means over directions for a crystal without defects."], "caution": "Some of these results are doubtful; see the notes after them.", "structure": {"cell": {"a": 7.043, "c": 6.574}, "sites": [["Rb", "2d", "1/3", "2/3", 0.155], ["Hg", "1a", 0, 0, 0], ["Hg", "6i", 0.1801, 0.8199, 0.6643]], "relaxed_in": "r²SCAN", "starting_structure": "a calculated one from the Materials Project"}, "values": {"electron_phonon_coupling_lambda": 0.92, "lambda_by_the_element_that_moves": {"Rb": 0.07, "Hg": 0.86}, "three_lowest_branches_share_of_lambda_percent": 45, "most_strongly_coupled_share_of_the_zone_that_gives_half_of_lambda_percent": 42, "superconducting_temperature_K": 1.7, "superconducting_temperature_at_other_mu_star_K": {"0.10": 2.0, "0.16": 1.3}, "superconducting_temperature_anisotropic_K": 2.1, "superconducting_temperature_by_mcmillans_formula_K": 1.8, "superconducting_temperature_by_allen_and_dynes_formula_K": 1.9, "superconducting_gap_meV": 0.27, "gap_spread_percent": 91, "london_penetration_depth_nm": 78, "coherence_length_nm": 280, "sommerfeld_coefficient_with_phonon_enhancement_mJ_per_K2_per_mol_of_formula_units": 12, "states_of_both_spins_at_fermi_level_per_eV_per_atom": 0.3, "plasma_energy_eV": 3.5, "root_mean_square_fermi_speed_1e6_m_per_s": 0.7, "coupling_weighted_logarithmic_mean_phonon_energy_meV": 2.9, "coupling_weighted_root_mean_square_phonon_energy_meV": 3.9, "lambda_times_mean_square_phonon_energy_meV2": 14, "phonon_energy_below_which_half_of_lambda_lies_meV": 2.8, "highest_phonon_energy_meV": 10}, "ground_state": {"method": "r²SCAN", "program": "dft", "energy_above_hull_meV_per_atom": 0, "magnetic_order": "none"}, "notes_on_the_results": {"notes": ["Phonons under 2.8 meV give half of λ. Phonons this soft may be real, or too soft. In our test, r²SCAN gave Cd such phonons, and over twice its measured λ.", "The anisotropic transition temperature is from equations that let the gap vary over the Fermi surface, and follow the density of states away from the Fermi level. At a quarter of that temperature, the middle 90% of the states at the Fermi level have gaps of 0.25 to 0.52 meV, a spread of 91% of their mean. Those gaps fall into two groups, with about 90% of the states near 0.27 and the rest near 0.52 meV.", "The isotropic gap and coherence length may be far off in a crystal with two groups of gaps.", "With an eighth of the points on the mesh for the Fermi surface, λ comes out 1% lower, and the transition within 0.1 K. The full mesh's density of states is within 3% of the converged one. The phonons' own mesh wasn't refined. The phonons were calculated directly at none of the wavevectors that would double the primitive cell, so an instability there could be missed."]}, "run_times": {"this_property": ["r²SCAN single point (9 atoms, 48 k-points): 8 s on 4 vCPUs (Intel Xeon).", "r²SCAN relaxation, 2 runs (9 atoms, 4 steps): 7 s (162 k-points) and 21 s (384 k-points) on 16 vCPUs (Intel Xeon).", "r²SCAN DFPT electron–phonon coupling with its ground state, Boltzmann resistivity and Eliashberg equations (9 atoms, 72 k-points, 9-point q-mesh, 1,944-point fine k- and q-mesh): 21 min on 60 vCPUs (Intel Xeon).", "Together these used 21 vCPU-hours."]}}